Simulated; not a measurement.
{"material": "amorphous Sb₄₀Ge₂₅Te₃₅", "family": "selector and phase-change alloys", "design": {"base": "Ge", "second": "Te", "second_percent": 35, "third": "Sb", "third_percent": 40, "fourth": null, "fourth_percent": 0}, "nominal_atomic_percent": {"Ge": 25.0, "Sb": 40.0, "Te": 35.0}, "method": "A learned potential (a NEP) cooled 6 melts of about 100 atoms (starting temperature 1200 K) at 0.7 K/ps, under 0.3 GPa, and another, PET-MAD, annealed them. r²SCAN+rVV10 then relaxed each glass's atoms and volume at 0 K. The melts were cooled under a load, which was chosen to bring six trial glasses near their measured densities. So fast a quench leaves more disorder than a real glass has, and the composition may really crystallise or unmix. The cells were relaxed in r²SCAN+rVV10 at one k-point, without spin, first by VASP and then more tightly by our DFT code, which moved a cell's atoms by up to 0.84 Å. The density, the neighbours, the spectrum and HSE06's levels are our DFT code's, of the cells as it left them. The moduli, the formation energy and any dielectric constant are VASP's, of the cells as VASP had left them. A cell counts as relaxed if no force is over 0.15 eV/Å. A learned potential proposes how the ions follow a strain or a field, and directions in which it slides are pinned. That can leave one cell's modulus a fifth too high. The moduli are Voigt's averages, an upper bound. Neighbours are counted within 0.4 Å of the sum of their covalent radii but not across four-membered rings, and their means are over the atoms. The mean bond length averages each kind of bond's median. The formation energy is from the elements' crystals and molecules, whose runs had their own cutoff and k-meshes, with no correction. The electrons' responses are plain r²SCAN's. The spectrum is our DFT code's, of independent electrons on a 2×2×2 mesh, with the empty bands raised by HSE06's shift. Tauc's line is fitted where α is 100,000 to 400,000 per cm. The index is at 1550 nm, from that spectrum alone. The index leaves out the defects' absorption, below the Tauc gap or under 0.25 eV in r²SCAN. A nearly gapless cell's index can be a fifth from the others'. In plain r²SCAN the mean gap of the cells is 0.37 eV at Γ, but 0.16 eV on the spectrum's mesh, so a gap at Γ can overstate a cell's band gap.", "check_against_measurements": {"summary": "Against measurements on chalcogenide films and glasses, this method's mean error, and its root-mean-square error in a change, were: density 3% low and 4% (32 cases, and 1 with no value); Young's modulus 14% low and 20% (32 cases); index 7% high and 11% (18 cases); dielectric constant κ 4% high and 24% (8 cases, and 2 with no value); Tauc gap 22% low and 29% (27 cases). Over amorphous materials of all sorts, they were 1% high and 2% for 50 bond lengths, and 1% high and 13% for 53 coordination numbers. Between like materials the Tauc gap did no better than predicting no change. There were too few cases to judge dielectric constant κ. No formation energy or thermal conductivity was compared. The check didn't have our DFT code's relaxation, spectra and levels, so the errors with those are untested.", "properties": {"density": {"bar": "met", "least_change_taken_as_resolved": "10%"}, "Young's modulus": {"bar": "missed, with an error in a change of 20%, against a bar of 13% and 44% for predicting no change", "least_change_taken_as_resolved": "22%"}, "refractive index": {"bar": "missed, with an error in a change of 11%, against a bar of 3.5% and 22% for predicting no change", "least_change_taken_as_resolved": "13%"}, "mean bond length": {"bar": "missed, with an error in a change of 2.7% among films, against a bar of 2% and 22% for predicting no change", "least_change_taken_as_resolved": "4%"}, "mean coordination number": {"bar": "missed, with an error in a change of 13% (15% among films), against a bar of 10% and 69% for predicting no change", "least_change_taken_as_resolved": "17%"}}, "failed": {"Tauc gap, between like materials": "an error in a change of 29%, against a bar of 9% and 24% for predicting no change"}}, "density_g_per_cm3": {"mean": 5.818, "standard_error": 0.025, "cells": 6}, "youngs_modulus_gpa": null, "refractive_index": {"mean": 5.379, "standard_error": 0.072, "cells": 6}, "tauc_gap_ev": {"mean": 0.354, "standard_error": 0.044, "cells": 6}, "mean_coordination": {"mean": 2.99, "standard_error": 0.011, "cells": 6}, "mean_bond_length_angstrom": {"mean": 2.763, "standard_error": 0.004, "cells": 6}, "formation_energy_ev_per_atom": {"mean": 0.081, "standard_error": 0.004, "cells": 6}, "reuss_lower_bound_on_youngs_modulus_gpa": null, "neighbours": {"Ge": {"Ge": {"number": 0.933, "median_distance_angstrom": 2.492}, "Sb": {"number": 1.247, "median_distance_angstrom": 2.708}, "Te": {"number": 1.573, "median_distance_angstrom": 2.675}}, "Sb": {"Ge": {"number": 0.779, "median_distance_angstrom": 2.708}, "Sb": {"number": 1.4, "median_distance_angstrom": 2.909}, "Te": {"number": 0.983, "median_distance_angstrom": 2.871}}, "Te": {"Ge": {"number": 1.124, "median_distance_angstrom": 2.675}, "Sb": {"number": 1.124, "median_distance_angstrom": 2.871}}}, "spectrum": {"note": "Near and below the gap it includes the defect states that so fast a quench leaves. There one cell's transition can dominate, and so coarse a mesh can exaggerate it. Points that those lowest transitions dominate are left out.", "photon_energy_ev": [0.9, 1.4, 1.9, 2.4, 2.9, 3.4], "epsilon_2": [13.856, 18.968, 21.312, 21.986, 20.702, 17.977]}, "each_cells_hse06_gap_between_levels_at_gamma_ev": [0.571, 0.414, 0.627, 0.531, 0.525, 0.572], "hse06_shift_of_the_spectrum_ev": 0.217, "each_cells_refractive_index": [5.575, 5.281, 5.592, 5.375, 5.149, 5.335], "notes_on_the_results": {"why_null": "Values of youngs_modulus_gpa and reuss_lower_bound_on_youngs_modulus_gpa that aren't known to be sound are left out.", "remarks": ["Cell 1 gave no response to a field. As VASP had left it, its gap in r²SCAN is under 0.25 eV, which is too narrow for a finite field.", "Cell 2 gave no response to a field. As VASP had left it, its gap in r²SCAN is under 0.25 eV, which is too narrow for a finite field.", "Cell 3 gave no response to a field. As VASP had left it, its gap in r²SCAN is under 0.25 eV, which is too narrow for a finite field.", "Cell 4 gave no response to a field. As VASP had left it, its gap in r²SCAN is under 0.25 eV on the spectrum's finer mesh, which is too narrow for a finite field, and its response is left out.", "HSE06's highest filled and lowest empty levels at Γ may be a defect's.", "HSE06's shift is how much further apart it puts the six levels on each side of the gap, on average, than r²SCAN does.", "Tauc's line is fitted to the cells' mean r²SCAN spectrum of independent electrons, raised by HSE06's shift, where α is 100,000 to 400,000 cm⁻¹.", "The cells that have a spectrum have a mean density of 5.818 g/cm³.", "These cells' mean spectrum absorbs at the index's wavelength (α is about 100,000 cm⁻¹), so that figure is the real part."]}, "run_times": ["melt and quench on a learned NEP in LAMMPS, and an anneal on PET-MAD-S 1.6, 6 runs (100 atoms): 1,322 to 1,473 s each on 4 vCPUs (AMD EPYC).", "r²SCAN+rVV10 relaxation in our DFT code, 6 runs (100 atoms): 77 to 226 s each on 8 vCPUs (AMD EPYC).", "r²SCAN optical spectrum and HSE06 levels in our DFT code, 6 runs (100 atoms): 114 to 220 s each on 16 vCPUs (AMD EPYC, Intel Xeon)."]}